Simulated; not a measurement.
{"material": "amorphous As₄₀Ge₂₉Te₃₁", "family": "selector and phase-change alloys", "design": {"base": "Ge", "second": "Te", "second_percent": 31, "third": "As", "third_percent": 40, "fourth": null, "fourth_percent": 0}, "nominal_atomic_percent": {"As": 40.0, "Ge": 29.0, "Te": 31.0}, "method": "A learned potential (a NEP) cooled 6 melts of about 100 atoms (starting temperature 1200 K) at 0.7 K/ps, under 0.3 GPa, and another, PET-MAD, annealed them. r²SCAN+rVV10 then relaxed each glass's atoms and volume at 0 K. The melts were cooled under a load, which was chosen to bring six trial glasses near their measured densities. So fast a quench leaves more disorder than a real glass has, and the composition may really crystallise or unmix. The cells were relaxed in r²SCAN+rVV10 at one k-point, without spin, first by VASP and then more tightly by our DFT code, which moved a cell's atoms by up to 1.01 Å. The density, the neighbours, the spectrum and HSE06's levels are our DFT code's, of the cells as it left them. The moduli, the formation energy and any dielectric constant are VASP's, of the cells as VASP had left them. A cell counts as relaxed if no force is over 0.15 eV/Å. A learned potential proposes how the ions follow a strain or a field, and directions in which it slides are pinned. That can leave one cell's modulus a fifth too high. The moduli are Voigt's averages, an upper bound. Neighbours are counted within 0.4 Å of the sum of their covalent radii but not across four-membered rings, and their means are over the atoms. The mean bond length averages each kind of bond's median. The formation energy is from the elements' crystals and molecules, whose runs had their own cutoff and k-meshes, with no correction. The electrons' responses are plain r²SCAN's. The spectrum is our DFT code's, of independent electrons on a 2×2×2 mesh, with the empty bands raised by HSE06's shift. Tauc's line is fitted where α is 100,000 to 400,000 per cm. The index is at 1550 nm, from that spectrum alone. The index leaves out the defects' absorption, below the Tauc gap or under 0.25 eV in r²SCAN. A nearly gapless cell's index can be a fifth from the others'. In plain r²SCAN the mean gap of the cells is 0.45 eV at Γ, but 0.26 eV on the spectrum's mesh, so a gap at Γ can overstate a cell's band gap.", "check_against_measurements": {"summary": "Against measurements on chalcogenide films and glasses, this method's mean error, and its root-mean-square error in a change, were: density 3% low and 4% (32 cases, and 1 with no value); Young's modulus 14% low and 20% (32 cases); index 7% high and 11% (18 cases); dielectric constant κ 4% high and 24% (8 cases, and 2 with no value); Tauc gap 22% low and 29% (27 cases). Over amorphous materials of all sorts, they were 1% high and 2% for 50 bond lengths, and 1% high and 13% for 53 coordination numbers. Between like materials the Tauc gap did no better than predicting no change. There were too few cases to judge dielectric constant κ. No formation energy or thermal conductivity was compared. The check didn't have our DFT code's relaxation, spectra and levels, so the errors with those are untested.", "properties": {"density": {"bar": "met", "least_change_taken_as_resolved": "10%"}, "Young's modulus": {"bar": "missed, with an error in a change of 20%, against a bar of 13% and 44% for predicting no change", "least_change_taken_as_resolved": "22%"}, "refractive index": {"bar": "missed, with an error in a change of 11%, against a bar of 3.5% and 22% for predicting no change", "least_change_taken_as_resolved": "13%"}, "mean bond length": {"bar": "missed, with an error in a change of 2.7% among films, against a bar of 2% and 22% for predicting no change", "least_change_taken_as_resolved": "4%"}, "mean coordination number": {"bar": "missed, with an error in a change of 13% (15% among films), against a bar of 10% and 69% for predicting no change", "least_change_taken_as_resolved": "17%"}}, "failed": {"Tauc gap, between like materials": "an error in a change of 29%, against a bar of 9% and 24% for predicting no change"}}, "density_g_per_cm3": {"mean": 5.233, "standard_error": 0.023, "cells": 6}, "youngs_modulus_gpa": null, "refractive_index": {"mean": 4.453, "standard_error": 0.119, "cells": 6}, "static_dielectric_constant": null, "tauc_gap_ev": {"mean": 0.533, "standard_error": 0.057, "cells": 6}, "mean_coordination": {"mean": 3.003, "standard_error": 0.013, "cells": 6}, "mean_bond_length_angstrom": {"mean": 2.555, "standard_error": 0.003, "cells": 6}, "formation_energy_ev_per_atom": {"mean": 0.087, "standard_error": 0.003, "cells": 6}, "reuss_lower_bound_on_youngs_modulus_gpa": null, "neighbours": {"As": {"As": {"number": 1.483, "median_distance_angstrom": 2.486}, "Ge": {"number": 1.183, "median_distance_angstrom": 2.484}, "Te": {"number": 0.392, "median_distance_angstrom": 2.65}}, "Ge": {"As": {"number": 1.632, "median_distance_angstrom": 2.484}, "Ge": {"number": 0.494, "median_distance_angstrom": 2.52}, "Te": {"number": 1.718, "median_distance_angstrom": 2.636}}, "Te": {"As": {"number": 0.505, "median_distance_angstrom": 2.65}, "Ge": {"number": 1.608, "median_distance_angstrom": 2.636}, "Te": {"number": 0.032, "median_distance_angstrom": 2.75}}}, "spectrum": {"note": "Near and below the gap it includes the defect states that so fast a quench leaves. There one cell's transition can dominate, and so coarse a mesh can exaggerate it. Points that those lowest transitions dominate are left out.", "photon_energy_ev": [1.0, 1.5, 2.0, 2.5, 3.0, 3.5], "epsilon_2": [6.499, 10.094, 12.718, 14.039, 14.729, 15.295]}, "each_cells_hse06_gap_between_levels_at_gamma_ev": [0.794, 0.462, 0.688, 0.675, 0.677, 0.707], "hse06_shift_of_the_spectrum_ev": 0.289, "each_cells_refractive_index": [4.169, 4.274, 4.268, 4.943, 4.435, 4.613], "notes_on_the_results": {"why_null": "Values of youngs_modulus_gpa, reuss_lower_bound_on_youngs_modulus_gpa and static_dielectric_constant that aren't known to be sound are left out.", "remarks": ["Cell 3 gave no response to a field. As VASP had left it, its gap in r²SCAN is under 0.25 eV on the spectrum's finer mesh, which is too narrow for a finite field, and its response is left out.", "Cell 4 gave no response to a field. As VASP had left it, its ε∞ was very uneven or far too large, as a level in the gap can make it, and is left out.", "HSE06's highest filled and lowest empty levels at Γ may be a defect's.", "HSE06's shift is how much further apart it puts the six levels on each side of the gap, on average, than r²SCAN does.", "Tauc's line is fitted to the cells' mean r²SCAN spectrum of independent electrons, raised by HSE06's shift, where α is 100,000 to 400,000 cm⁻¹.", "The cells that have a spectrum have a mean density of 5.233 g/cm³.", "These cells' mean spectrum absorbs at the index's wavelength (α is about 50,000 cm⁻¹), so that figure is the real part."]}, "run_times": ["melt and quench on a learned NEP in LAMMPS, and an anneal on PET-MAD-S 1.6, 6 runs (100 atoms): 694 to 1,064 s each on 4 vCPUs (AMD EPYC, Intel Xeon).", "r²SCAN+rVV10 relaxation in our DFT code, 6 runs (100 atoms): 64 to 185 s each on 8 vCPUs (AMD EPYC, Intel Xeon).", "r²SCAN optical spectrum and HSE06 levels in our DFT code, 6 runs (100 atoms): 107 to 347 s each on 16 vCPUs (AMD EPYC, Intel Xeon)."]}